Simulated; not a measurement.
{"formula": "Na6CdGe2", "space_group": "C2/m", "property": "Bader charges", "method": {"name": "r²SCAN, with Bader's analysis of the density", "program": "our DFT code", "known_error": "In our tests on over 100 crystals, our DFT code's and VASP's mean charges of an element differed by 0.01 e in the median, and by about 0.3 e at most, in perchlorates, where our DFT code's match a calculation with all the electrons."}, "notes": ["A Bader charge is not an oxidation state: in a salt it's usually smaller, and in an alloy it also counts how the atoms share the space.", "Our own script averages the atoms' charges, and gives any maximum of the density on a bond between two like atoms of a non-metal or metalloid to those atoms.", "Electrons between the atoms, as in an electride, count as an atom's unless the density has a maximum there."], "caution": "The crystal's structure or ground state is in some doubt; see the notes after the results.", "structure": {"cell": {"a": 10.034, "b": 5.194, "c": 9.155, "beta": 100.07}, "sites": [["Na", "4i", 0.179, 0, 0.5811], ["Na", "4i", 0.2906, 0, 0.9197], ["Na", "4i", 0.476, 0, 0.2728], ["Cd", "2a", 0, 0, 0], ["Ge", "4i", 0.1601, 0, 0.2525]], "relaxed_in": "r²SCAN", "starting_structure": "a calculated one from the Open Quantum Materials Database"}, "values": {"mean_charges_e": {"Na": 0.75, "Cd": -0.62, "Ge": -1.95}, "mean_basin_volumes_Å3": {"Na": 12.2, "Cd": 40.3, "Ge": 60.5}}, "ground_state": {"method": "r²SCAN", "program": "our DFT code", "energy_above_hull_meV_per_atom": 0, "magnetic_order": "none"}, "notes_on_the_results": {"notes": ["The remaining notes are on the crystal's structure and ground state.", "The ground state's bands, in r²SCAN, touch or overlap only slightly, and that functional can close a real gap."]}, "run_times": {"this_property": ["Our DFT code, r²SCAN single point with Bader charges (9 atoms, 384 k-points): 10 s on 16 vCPUs (AMD EPYC)."]}}